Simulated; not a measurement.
{"formula": "ZrMo2O8", "space_group": "C2/m", "property": "point defect", "of": {"defect": "interstitial Zr"}, "method": {"name": "DD-RSH-CAM supercell at one k-point, with the atoms relaxed from where r²SCAN+rVV10 left them after a search in PBEsol, and corrected for its size, with r²SCAN+rVV10's changes of energy in a larger supercell of 132 atoms", "program": "VASP 6.6.1, with our DFT code for the band gap and the permittivities, and pydefect 0.10.1 for the correction", "known_error": "This sort of defect wasn't checked systematically, but donors' levels deeper than 0.1 eV were 0.4 eV from measured ones on average, and anion vacancies' 0.2 eV; those tests had no larger supercell and no relaxation in the hybrid."}, "notes": ["Charges from +4 to 0 were calculated, in a supercell of 66 atoms whose images lie 9.7 Å apart. There, at one mean-value k-point, away from Γ, VASP relaxed 42 defect structures with PBEsol, and then, with r²SCAN+rVV10, the best at each charge that the defect held. A relaxation stops, often at its first step in the second functional, once it is predicted to gain under 4 meV more in the first or 8 meV in the second, and that gain is counted. One that runs out of steps may have up to 50 meV left. The size correction (after Kumagai and Oba) uses a static permittivity of 10 to 24 by axis.", "Only its likeliest places were calculated, so a lower one may have been missed.", "The remaining notes are on the crystal's structure and ground state.", "In a wide-gap oxide of Ti, V, Nb, Ta, Mo or W, the gap in r²SCAN+rVV10 is typically 0 to 15% below the measured edge of absorption, by our tests."], "caution": "Some of these results are doubtful; see the notes after them.", "structure": {"cell": {"a": 9.713, "b": 6.024, "c": 5.383, "beta": 94.35}, "sites": [["Zr", "2a", 0, 0, 0], ["Mo", "4i", 0.3452, 0, 0.3172], ["O", "4i", 0.1612, 0, 0.284], ["O", "4i", 0.3882, 0, 0.6325], ["O", "8j", 0.107, 0.2446, 0.8243]], "relaxed_in": "r²SCAN+rVV10", "starting_structure": "a calculated one from the Materials Project"}, "values": {"stable_charges": null, "transition_levels": null}, "ground_state": {"method": "r²SCAN+rVV10", "program": "our DFT code", "energy_above_hull_meV_per_atom": 26, "magnetic_order": "none"}, "notes_on_the_results": {"notes": ["VASP then relaxed the perfect cell and six of the defect's structures in DD-RSH-CAM, on the same lattice but without dispersion forces. The perfect cell's atoms moved by up to 0.13 Å, which gained 1.62 eV, and the defect's structures were given the same moves beforehand. The valence-band top is the perfect cell's highest level, moved by r²SCAN's step from its k-point to the true top. The gap of 5.92 eV is DD-RSH-CAM's by our DFT code on r²SCAN's structure, plus the 0.32 eV by which relaxing widened it at the cell's k-point. DD-RSH-CAM's share of exact exchange falls from 100% at short range to 24% at long range, which is the inverse of the crystal's electronic permittivity, and is half way between at 0.4 Å. Where a band edge is made of d levels whose shell isn't full, DD-RSH-CAM's gap can be far too wide: by 1 to 3 eV in the monoxides from MnO to NiO (Liu et al., 2020, J. Phys.: Condens. Matter 32, 015502). In our tests it is 0.7 eV too wide in TiO₂, whose shell is empty, and in LiCoO₂, whose cobalt has no moment, it is 6.5 eV where HSE06 gives 4.2.", "With r²SCAN+rVV10, VASP also relaxed the states that are stable or nearly so in a larger supercell, of 132 atoms whose images lie 12.3 Å apart, and corrected them likewise. That changed their energies by +0.20 eV at +4, +0.15 eV at +3, +0.15 eV at +2, +0.01 eV at +1 and −0.10 eV at 0. DD-RSH-CAM wasn't run in that cell, and its energies at those charges are given the same changes.", "Its levels in DD-RSH-CAM aren't settled, since not every run finished soundly.", "Counting from the valence-band top, the study from r²SCAN+rVV10's energies, in HSE06's gap of 4.3 eV, has (+4/+3) at 2.88 eV; (+3/+1) at 3.38 eV; (+1/0) not settled. That puts (+4/+3) 1.41 eV and (+3/+1) 0.91 eV below HSE06's conduction-band bottom. Not all of that study's levels are settled.", "These further numbers aren't settled. By DD-RSH-CAM's own states, at +4, +3, +2 and +1, (+4/+3) lies 2.64 eV below the conduction-band bottom, and (+3/+1) lies 1.84 eV below the conduction-band bottom.", "The remaining notes are on the crystal's structure and ground state.", "The crystal's relaxation moved far from the starting structure.", "The crystal lies 26 meV per atom above another structure of this formula, a measured one (COD 1540280) in space group C2/c."]}, "run_times": {"this_property": ["Our DFT code, r²SCAN DFPT permittivity and Born charges with their ground state (11 atoms, 72 k-points, further k-points of its own for the field's response): 10 s on 16 vCPUs (AMD EPYC).", "Our DFT code, RPA@r²SCAN dielectric matrix at one q-point with its ground state (11 atoms, 4 k-points, 655 empty bands, 150 eV screening cutoff): 12 s on 16 vCPUs (AMD EPYC).", "Our DFT code, DD-RSH-CAM single point (11 atoms, 36 k-points): 25 s on 16 vCPUs (AMD EPYC).", "Our DFT code, DD-RSH-CAM's screened stand-in single point with band energies (11 atoms, 36 k-points, bands at 5 k-points): 61 s on 16 vCPUs (AMD EPYC).", "Our DFT code, r²SCAN single point, 2 runs (11 atoms): 8 s (72 k-points) and 14 s (240 k-points) on 4 vCPUs (AMD EPYC).", "Our DFT code, r²SCAN single point with band energies (11 atoms, 72 k-points, bands at 123 k-points): 7 s on 16 vCPUs (AMD EPYC).", "Our DFT code, r²SCAN single point with band energies, 2 runs (11 atoms): 8 s (135 k-points, bands at 4 k-points) and 9 s (72 k-points, bands at 19 k-points) on 4 vCPUs (AMD EPYC).", "Our DFT code, HSE06 single point with band energies (11 atoms, 36 k-points, bands at 5 k-points): 49 s on 16 vCPUs (AMD EPYC).", "Our DFT code, r²SCAN DFPT Γ-point phonons, permittivity and Born charges with their ground state (11 atoms, 72 k-points, further k-points of its own for the field's response): 19 s on 16 vCPUs (AMD EPYC).", "pydefect, finite-size charge corrections, 43 runs: 2 to 3 s each on 4 vCPUs, summing to 97 s.", "Its runs, timed or not, include those on the perfect crystal, and the semilocal search for the defect's structures."]}}